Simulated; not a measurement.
{"material": "amorphous Ga₀.₉B₀.₁O₁.₅ on GaN", "family": "amorphous insulators on GaN and silicon carbide", "design": {"channel": "GaN", "host": "Ga", "guest": "B", "share": 0.1, "nitrogen": 0}, "what": "one periodic stack of amorphous Ga₀.₉B₀.₁O₁.₅ and GaN(0001), with two interfaces", "formula": "Ga167B5H18N120O87", "method": "Quenched from the melt with the learned potential PET-MAD, and partly relaxed in r²SCAN with the channel's inner planes held. The barriers use this stack's line-up, HSE06 edges for the channel, and dielectric-dependent PBE0 edges for the vibrating glass. The channel is two mirrored halves, whose backs are capped with hydrogen and face each other across a gap.", "check_against_measurements": {"summary": "Barriers for holes were compared with 18 photoemission values from three groups, mostly of simple oxides on GaN. A change of insulator within one group's values was 0.63 eV off, against 1.03 eV for predicting no change, but among the metal oxides alone it was hardly better than predicting no change. Barriers for electrons failed the same check (1.6 eV off, no better than no change), and oxynitrides, the interface's own dipole and the other properties are unchecked.", "properties": {"barrier for holes": {"bar": "missed, with an error in a change of 0.63 eV, where 0.5 was allowed and predicting no change gives 1.03", "least_change_taken_as_resolved": "0.65 eV"}}, "failed": {"barrier for electrons": "an error in a change of 1.63 eV, against a bar of 0.50 and 1.60 for predicting no change"}}, "known_limit": "Against 12 measured cases on GaN and SiC, ten of this method's conduction edges were within about 0.8 eV, as often high as low. MgO's was about 3 eV too low, and that of an oxide of Al and Ti 1.5 eV too high. So a change in the barrier for electrons between insulators was no better than predicting none.", "caveats": ["By our own rule, a cell is partly crystallised if its cations' strongest Bragg peak is over half a perfect crystal's. Glassy ones have 0.15 to 0.4 of it, and some lie between.", "The hybrid's gaps of these glasses can miss those of real films by about 2 eV either way. Silica's is 9.9 eV against a measured 8.9 (Afanas'ev and Stesmans, 2000), and MgO's barriers on GaN are 2.3 eV for holes and 0.1 for electrons, against a measured 1.2 and 2.8 (Supardan and colleagues, 2019)."], "against_photoemission": "This very pair wasn't compared. In the check's Ga₂O₃ on GaN, the insulator's conduction edge over the channel's valence edge is 0.38 eV below one group's measured value, and the barrier for holes is within 0.1 eV of one group's measured value. This design may miss by another amount.", "quench_ps": 13.8, "partly_crystallised": false, "strongest_bragg_peak_of_the_cations": 0.273, "barriers_ev": {"electrons": 0.701, "holes": 1.272}, "r2scan_gap_at_one_k_point_ev": 1.941, "largest_force_left_ev_angstrom": 0.084, "structure_from_learned_potential": {"lattice_angstrom": [[9.567, 5.524, 0.0], [-9.567, 5.524, 0.0], [0.0, 0.0, 47.564]], "sites_fractional": [["Ga", 0.9975, 0.4976, 0.5893], ["Ga", 0.1647, 0.8309, 0.5907], ["Ga", 0.9989, 0.0026, 0.5905], ["Ga", 0.1614, 0.3304, 0.5888], ["Ga", 0.3296, 0.6644, 0.59], ["Ga", 0.3291, 0.1644, 0.5895], ["Ga", 0.492, 0.495, 0.5874], ["Ga", 0.6649, 0.8375, 0.588], ["Ga", 0.4931, 0.0001, 0.592], ["Ga", 0.6651, 0.3285, 0.588], ["Ga", 0.8215, 0.6635, 0.5911], ["Ga", 0.8303, 0.1668, 0.5887], ["N", 0.1634, 0.6654, 0.5762], ["N", 0.3288, 0.9976, 0.5763], ["N", 0.1646, 0.1659, 0.5756], ["N", 0.3276, 0.4981, 0.5755], ["N", 0.4951, 0.8349, 0.5773], ["N", 0.4982, 0.3295, 0.5758], ["N", 0.6592, 0.6663, 0.5757], ["N", 0.8331, 0.002, 0.5755], ["N", 0.6615, 0.1613, 0.576], ["N", 0.8305, 0.5011, 0.577], ["N", 0.994, 0.8299, 0.5787], ["N", 0.9957, 0.3313, 0.5755], ["Ga", 0.1665, 0.6668, 0.5355], ["Ga", 0.3331, 0.9996, 0.5356], ["Ga", 0.1665, 0.1665, 0.5351], ["Ga", 0.3323, 0.5, 0.5349], ["Ga", 0.4989, 0.8339, 0.5358], ["Ga", 0.4994, 0.3322, 0.5349], ["Ga", 0.6662, 0.6668, 0.535], ["Ga", 0.8341, 0.0007, 0.535], ["Ga", 0.6656, 0.1652, 0.5351], ["Ga", 0.8335, 0.5008, 0.5356], ["Ga", 0.9995, 0.833, 0.5364], ["Ga", 0.9996, 0.3331, 0.5349], ["N", 0.0, 0.5, 0.5218], ["N", 0.1667, 0.8333, 0.5218], ["N", 0.0, 0.0, 0.5218], ["N", 0.1667, 0.3333, 0.5218], ["N", 0.3333, 0.6667, 0.5218], ["N", 0.3333, 0.1667, 0.5218], ["N", 0.5, 0.5, 0.5218], ["N", 0.6667, 0.8333, 0.5218], ["N", 0.5, 0.0, 0.5218], ["N", 0.6667, 0.3333, 0.5218], ["N", 0.8333, 0.6667, 0.5218], ["N", 0.8333, 0.1667, 0.5218], ["Ga", 0.0, 0.5, 0.4807], ["Ga", 0.1667, 0.8333, 0.4807], ["Ga", 0.0, 0.0, 0.4807], ["Ga", 0.1667, 0.3333, 0.4807], ["Ga", 0.3333, 0.6667, 0.4807], ["Ga", 0.3333, 0.1667, 0.4807], ["Ga", 0.5, 0.5, 0.4807], ["Ga", 0.6667, 0.8333, 0.4807], ["Ga", 0.5, 0.0, 0.4807], ["Ga", 0.6667, 0.3333, 0.4807], ["Ga", 0.8333, 0.6667, 0.4807], ["Ga", 0.8333, 0.1667, 0.4807], ["N", 0.1667, 0.6667, 0.4672], ["N", 0.3333, 1.0, 0.4672], ["N", 0.1667, 0.1667, 0.4672], ["N", 0.3333, 0.5, 0.4672], ["N", 0.5, 0.8333, 0.4672], ["N", 0.5, 0.3333, 0.4672], ["N", 0.6667, 0.6667, 0.4672], ["N", 0.8333, 1.0, 0.4672], ["N", 0.6667, 0.1667, 0.4672], ["N", 0.8333, 0.5, 0.4672], ["N", 0.0, 0.8333, 0.4672], ["N", 1.0, 0.3333, 0.4672], ["Ga", 0.1667, 0.6667, 0.4261], ["Ga", 0.3333, 1.0, 0.4261], ["Ga", 0.1667, 0.1667, 0.4261], ["Ga", 0.3333, 0.5, 0.4261], ["Ga", 0.5, 0.8333, 0.4261], ["Ga", 0.5, 0.3333, 0.4261], ["Ga", 0.6667, 0.6667, 0.4261], ["Ga", 0.8333, 1.0, 0.4261], ["Ga", 0.6667, 0.1667, 0.4261], ["Ga", 0.8333, 0.5, 0.4261], ["Ga", 0.0, 0.8333, 0.4261], ["Ga", 1.0, 0.3333, 0.4261], ["N", 0.0, 0.5, 0.4126], ["N", 0.1667, 0.8333, 0.4126], ["N", 0.0, 0.0, 0.4126], ["N", 0.1667, 0.3333, 0.4126], ["N", 0.3333, 0.6667, 0.4126], ["N", 0.3333, 0.1667, 0.4126], ["N", 0.5, 0.5, 0.4126], ["N", 0.6667, 0.8333, 0.4126], ["N", 0.5, 0.0, 0.4126], ["N", 0.6667, 0.3333, 0.4126], ["N", 0.8333, 0.6667, 0.4126], ["N", 0.8333, 0.1667, 0.4126], ["Ga", 0.0, 0.5, 0.3715], ["Ga", 0.1667, 0.8333, 0.3715], ["Ga", 0.0, 0.0, 0.3715], ["Ga", 0.1667, 0.3333, 0.3715], ["Ga", 0.3333, 0.6667, 0.3715], ["Ga", 0.3333, 0.1667, 0.3715], ["Ga", 0.5, 0.5, 0.3715], ["Ga", 0.6667, 0.8333, 0.3715], ["Ga", 0.5, 0.0, 0.3715], ["Ga", 0.6667, 0.3333, 0.3715], ["Ga", 0.8333, 0.6667, 0.3715], ["Ga", 0.8333, 0.1667, 0.3715], ["N", 0.1667, 0.6667, 0.358], ["N", 0.3333, 1.0, 0.358], ["N", 0.1667, 0.1667, 0.358], ["N", 0.3333, 0.5, 0.358], ["N", 0.5, 0.8333, 0.358], ["N", 0.5, 0.3333, 0.358], ["N", 0.6667, 0.6667, 0.358], ["N", 0.8333, 1.0, 0.358], ["N", 0.6667, 0.1667, 0.358], ["N", 0.8333, 0.5, 0.358], ["N", 0.0, 0.8333, 0.358], ["N", 1.0, 0.3333, 0.358], ["H", 0.3333, 1.0, 0.3366], ["H", 0.1667, 0.1667, 0.3366], ["H", 0.3333, 0.5, 0.3366], ["H", 0.5, 0.8333, 0.3366], ["H", 0.6667, 0.6667, 0.3366], ["H", 0.6667, 0.1667, 0.3366], ["H", 0.8333, 0.5, 0.3366], ["H", 0.0, 0.8333, 0.3366], ["H", 1.0, 0.3333, 0.3366], ["Ga", 0.9974, 0.5009, 0.999], ["Ga", 0.1707, 0.8284, 0.9985], ["Ga", 0.0054, 0.0, 0.0021], ["Ga", 0.1709, 0.3276, 0.9997], ["Ga", 0.3331, 0.6663, 0.0011], ["Ga", 0.337, 0.1644, 0.0001], ["Ga", 0.4983, 0.5015, 0.0013], ["Ga", 0.6669, 0.8367, 0.0027], ["Ga", 0.5034, 0.0016, 0.0033], ["Ga", 0.6685, 0.3389, 0.9973], ["Ga", 0.8335, 0.6701, 0.002], ["Ga", 0.8416, 0.1713, 0.9958], ["N", 0.1652, 0.6628, 0.0136], ["N", 0.3324, 0.9978, 0.0141], ["N", 0.1716, 0.1645, 0.0143], ["N", 0.3308, 0.4979, 0.0139], ["N", 0.4997, 0.8317, 0.0153], ["N", 0.5015, 0.3335, 0.0127], ["N", 0.6652, 0.6677, 0.0144], ["N", 0.8381, 0.0045, 0.0133], ["N", 0.6751, 0.1744, 0.0116], ["N", 0.8316, 0.5009, 0.0133], ["N", 0.0056, 0.8323, 0.0137], ["N", 0.0054, 0.3364, 0.0119], ["Ga", 0.1661, 0.6661, 0.0544], ["Ga", 0.3322, 0.9993, 0.0547], ["Ga", 0.1679, 0.1669, 0.055], ["Ga", 0.3325, 0.4995, 0.0547], ["Ga", 0.4996, 0.8326, 0.0556], ["Ga", 0.5007, 0.3329, 0.0541], ["Ga", 0.6663, 0.6666, 0.0552], ["Ga", 0.8343, 0.002, 0.0544], ["Ga", 0.6696, 0.1693, 0.0536], ["Ga", 0.833, 0.4993, 0.0543], ["Ga", 0.0016, 0.8332, 0.0547], ["Ga", 0.0007, 0.3338, 0.0534], ["N", 0.0, 0.5, 0.0681], ["N", 0.1667, 0.8333, 0.0681], ["N", 0.0, 0.0, 0.0681], ["N", 0.1667, 0.3333, 0.0681], ["N", 0.3333, 0.6667, 0.0681], ["N", 0.3333, 0.1667, 0.0681], ["N", 0.5, 0.5, 0.0681], ["N", 0.6667, 0.8333, 0.0681], ["N", 0.5, 0.0, 0.0681], ["N", 0.6667, 0.3333, 0.0681], ["N", 0.8333, 0.6667, 0.0681], ["N", 0.8333, 0.1667, 0.0681], ["Ga", 0.0, 0.5, 0.1092], ["Ga", 0.1667, 0.8333, 0.1092], ["Ga", 0.0, 0.0, 0.1092], ["Ga", 0.1667, 0.3333, 0.1092], ["Ga", 0.3333, 0.6667, 0.1092], ["Ga", 0.3333, 0.1667, 0.1092], ["Ga", 0.5, 0.5, 0.1092], ["Ga", 0.6667, 0.8333, 0.1092], ["Ga", 0.5, 0.0, 0.1092], ["Ga", 0.6667, 0.3333, 0.1092], ["Ga", 0.8333, 0.6667, 0.1092], ["Ga", 0.8333, 0.1667, 0.1092], ["N", 0.1667, 0.6667, 0.1227], ["N", 0.3333, 1.0, 0.1227], ["N", 0.1667, 0.1667, 0.1227], ["N", 0.3333, 0.5, 0.1227], ["N", 0.5, 0.8333, 0.1227], ["N", 0.5, 0.3333, 0.1227], ["N", 0.6667, 0.6667, 0.1227], ["N", 0.8333, 1.0, 0.1227], ["N", 0.6667, 0.1667, 0.1227], ["N", 0.8333, 0.5, 0.1227], ["N", 0.0, 0.8333, 0.1227], ["N", 1.0, 0.3333, 0.1227], ["Ga", 0.1667, 0.6667, 0.1638], ["Ga", 0.3333, 1.0, 0.1638], ["Ga", 0.1667, 0.1667, 0.1638], ["Ga", 0.3333, 0.5, 0.1638], ["Ga", 0.5, 0.8333, 0.1638], ["Ga", 0.5, 0.3333, 0.1638], ["Ga", 0.6667, 0.6667, 0.1638], ["Ga", 0.8333, 1.0, 0.1638], ["Ga", 0.6667, 0.1667, 0.1638], ["Ga", 0.8333, 0.5, 0.1638], ["Ga", 0.0, 0.8333, 0.1638], ["Ga", 1.0, 0.3333, 0.1638], ["N", 0.0, 0.5, 0.1773], ["N", 0.1667, 0.8333, 0.1773], ["N", 0.0, 0.0, 0.1773], ["N", 0.1667, 0.3333, 0.1773], ["N", 0.3333, 0.6667, 0.1773], ["N", 0.3333, 0.1667, 0.1773], ["N", 0.5, 0.5, 0.1773], ["N", 0.6667, 0.8333, 0.1773], ["N", 0.5, 0.0, 0.1773], ["N", 0.6667, 0.3333, 0.1773], ["N", 0.8333, 0.6667, 0.1773], ["N", 0.8333, 0.1667, 0.1773], ["Ga", 0.0, 0.5, 0.2184], ["Ga", 0.1667, 0.8333, 0.2184], ["Ga", 0.0, 0.0, 0.2184], ["Ga", 0.1667, 0.3333, 0.2184], ["Ga", 0.3333, 0.6667, 0.2184], ["Ga", 0.3333, 0.1667, 0.2184], ["Ga", 0.5, 0.5, 0.2184], ["Ga", 0.6667, 0.8333, 0.2184], ["Ga", 0.5, 0.0, 0.2184], ["Ga", 0.6667, 0.3333, 0.2184], ["Ga", 0.8333, 0.6667, 0.2184], ["Ga", 0.8333, 0.1667, 0.2184], ["N", 0.1667, 0.6667, 0.2319], ["N", 0.3333, 1.0, 0.2319], ["N", 0.1667, 0.1667, 0.2319], ["N", 0.3333, 0.5, 0.2319], ["N", 0.5, 0.8333, 0.2319], ["N", 0.5, 0.3333, 0.2319], ["N", 0.6667, 0.6667, 0.2319], ["N", 0.8333, 1.0, 0.2319], ["N", 0.6667, 0.1667, 0.2319], ["N", 0.8333, 0.5, 0.2319], ["N", 0.0, 0.8333, 0.2319], ["N", 1.0, 0.3333, 0.2319], ["H", 0.3333, 1.0, 0.2533], ["H", 0.1667, 0.1667, 0.2533], ["H", 0.3333, 0.5, 0.2533], ["H", 0.5, 0.8333, 0.2533], ["H", 0.6667, 0.6667, 0.2533], ["H", 0.6667, 0.1667, 0.2533], ["H", 0.8333, 0.5, 0.2533], ["H", 0.0, 0.8333, 0.2533], ["H", 1.0, 0.3333, 0.2533], ["O", 0.0869, 0.1979, 0.8048], ["O", 0.7937, 0.9519, 0.7167], ["Ga", 0.834, 0.8587, 0.9497], ["O", 0.1072, 0.4683, 0.7234], ["Ga", 0.5358, 0.4085, 0.939], ["B", 0.4935, 0.9897, 0.7506], ["O", 0.8903, 0.6847, 0.7696], ["O", 0.2992, 0.1404, 0.6277], ["O", 0.4104, 0.3023, 0.7914], ["O", 0.9744, 0.5263, 0.9609], ["Ga", 0.007, 0.3422, 0.6505], ["Ga", 0.7104, 0.0389, 0.8598], ["Ga", 0.1561, 0.5142, 0.7615], ["O", 0.7531, 0.6308, 0.6288], ["O", 0.8224, 0.6952, 0.9635], ["Ga", 0.26, 0.2419, 0.8167], ["O", 0.8931, 0.3385, 0.6814], ["Ga", 0.1287, 0.6345, 0.9364], ["Ga", 0.6491, 0.2808, 0.8591], ["Ga", 0.6403, 0.6784, 0.9044], ["O", 0.5669, 0.6294, 0.8686], ["Ga", 0.35, 0.9776, 0.9434], ["O", 0.4722, 0.2517, 0.8711], ["Ga", 0.3458, 0.5221, 0.9388], ["Ga", 0.9048, 0.0645, 0.8131], ["Ga", 0.6341, 0.131, 0.8009], ["O", 0.533, 0.1552, 0.8284], ["Ga", 0.7281, 0.9706, 0.7526], ["O", 0.8107, 0.4321, 0.7247], ["O", 0.38, 0.4989, 0.7222], ["O", 0.7882, 0.4493, 0.8485], ["O", 0.2105, 0.0529, 0.8301], ["Ga", 0.3947, 0.8384, 0.886], ["Ga", 0.8373, 0.5637, 0.9409], ["O", 0.2, 0.8124, 0.9603], ["O", 0.1942, 0.0583, 0.6757], ["O", 0.0335, 0.9003, 0.8751], ["O", 0.6661, 0.3229, 0.6275], ["Ga", 0.9534, 0.9997, 0.8901], ["O", 0.6809, 0.5418, 0.9161], ["O", 0.6476, 0.4738, 0.6781], ["O", 0.4952, 0.9825, 0.9658], ["O", 0.689, 0.8632, 0.6264], ["Ga", 0.3972, 0.3856, 0.7526], ["O", 0.594, 0.7524, 0.8254], ["O", 0.0817, 0.6889, 0.7259], ["Ga", 0.3072, 0.9993, 0.649], ["Ga", 0.8228, 0.3237, 0.7533], ["B", 0.2876, 0.043, 0.7547], ["O", 0.3226, 0.9068, 0.6815], ["Ga", 0.7502, 0.6794, 0.7499], ["Ga", 0.126, 0.8269, 0.8966], ["O", 0.9747, 0.1619, 0.6702], ["O", 0.6752, 0.8568, 0.9635], ["Ga", 0.0553, 0.2333, 0.7651], ["Ga", 0.642, 0.3433, 0.7044], ["O", 0.8767, 0.0411, 0.8609], ["Ga", 0.5277, 0.5219, 0.6998], ["O", 0.5119, 0.3686, 0.7228], ["Ga", 0.1661, 0.1724, 0.6502], ["O", 0.05, 0.6581, 0.6743], ["O", 0.1766, 0.4938, 0.6697], ["O", 0.7005, 0.7984, 0.769], ["O", 0.1875, 0.9317, 0.7678], ["B", 0.567, 0.7349, 0.8526], ["O", 0.7157, 0.5658, 0.8167], ["O", 0.5507, 0.8447, 0.8663], ["O", 0.579, 0.9966, 0.773], ["O", 0.0089, 0.9888, 0.9627], ["O", 0.7689, 0.1587, 0.7332], ["Ga", 0.6697, 0.7185, 0.6488], ["O", 0.9969, 0.0296, 0.6285], ["O", 0.8867, 0.0716, 0.7735], ["O", 0.5909, 0.5254, 0.7661], ["O", 0.5675, 0.1835, 0.6826], ["O", 0.2367, 0.3955, 0.7672], ["O", 0.22, 0.7194, 0.9017], ["O", 0.6814, 0.1612, 0.8785], ["O", 0.8765, 0.1935, 0.9579], ["O", 0.6731, 0.3894, 0.9584], ["Ga", 0.8372, 0.0153, 0.6476], ["O", 0.7977, 0.8525, 0.6733], ["O", 0.9882, 0.669, 0.9174], ["Ga", 0.5096, 0.8363, 0.9457], ["O", 0.1947, 0.8247, 0.629], ["O", 0.0146, 0.4903, 0.6275], ["O", 0.0619, 0.1457, 0.9148], ["O", 0.467, 0.9341, 0.9181], ["O", 0.0748, 0.2102, 0.7225], ["O", 0.8227, 0.1758, 0.6283], ["O", 0.6845, 0.0407, 0.674], ["B", 0.7717, 0.8375, 0.7019], ["Ga", 0.7251, 0.7388, 0.8043], ["Ga", 0.5103, 0.9957, 0.6933], ["O", 0.4924, 0.6875, 0.9202], ["O", 0.3909, 0.3904, 0.9137], ["Ga", 0.6607, 0.1684, 0.6484], ["O", 0.3417, 0.146, 0.9604], ["O", 0.3015, 0.3575, 0.8468], ["O", 0.4675, 0.46, 0.6257], ["Ga", 0.3318, 0.4933, 0.6489], ["O", 0.4718, 0.4954, 0.9628], ["O", 0.509, 0.9235, 0.7279], ["Ga", 0.0756, 0.7406, 0.7625], ["O", 0.2225, 0.9937, 0.9185], ["O", 0.2836, 0.337, 0.6743], ["O", 0.3483, 0.6719, 0.9621], ["O", 0.9515, 0.6866, 0.8364], ["Ga", 0.0332, 0.8792, 0.836], ["O", 0.7487, 0.0871, 0.8214], ["O", 0.1862, 0.2882, 0.9614], ["Ga", 0.1633, 0.6475, 0.6464], ["Ga", 0.0395, 0.2794, 0.9394], ["Ga", 0.174, 0.1115, 0.9412], ["Ga", 0.4059, 0.3763, 0.8758], ["Ga", 0.1361, 0.0819, 0.7126], ["O", 0.0269, 0.8937, 0.7144], ["O", 0.2656, 0.147, 0.7431], ["O", 0.3029, 0.9111, 0.8656], ["Ga", 0.618, 0.447, 0.6411], ["O", 0.5077, 0.6205, 0.6689], ["O", 0.157, 0.4686, 0.9293], ["O", 0.8047, 0.8524, 0.9115], ["O", 0.9793, 0.3549, 0.7718], ["O", 0.1559, 0.3244, 0.6277], ["Ga", 0.6069, 0.4102, 0.7915], ["O", 0.4899, 0.0332, 0.6307], ["O", 0.7058, 0.7014, 0.7133], ["Ga", 0.3664, 0.0794, 0.8496], ["O", 0.8939, 0.8911, 0.8171], ["O", 0.6923, 0.3022, 0.7821], ["O", 0.4229, 0.0609, 0.7508], ["B", 0.824, 0.5704, 0.8345], ["Ga", 0.1223, 0.8173, 0.6976], ["Ga", 0.8578, 0.1597, 0.7], ["O", 0.1694, 0.6612, 0.7789], ["Ga", 0.9915, 0.5178, 0.7035], ["Ga", 0.2055, 0.3986, 0.7039], ["O", 0.32, 0.6435, 0.6285]]}, "structure_after_r2scan": {"lattice_angstrom": [[9.567, 5.524, 0.0], [-9.567, 5.524, 0.0], [0.0, 0.0, 47.564]], "sites_fractional": [["Ga", 0.9983, 0.4974, 0.5895], ["Ga", 0.1653, 0.8305, 0.5909], ["Ga", 0.9996, 0.0028, 0.5907], ["Ga", 0.162, 0.3302, 0.5889], ["Ga", 0.3302, 0.6642, 0.5901], ["Ga", 0.3293, 0.1641, 0.5896], ["Ga", 0.4923, 0.4948, 0.5876], ["Ga", 0.6655, 0.8375, 0.5882], ["Ga", 0.4933, 0.0, 0.592], ["Ga", 0.6653, 0.3283, 0.5883], ["Ga", 0.8221, 0.6633, 0.5912], ["Ga", 0.8306, 0.1665, 0.5889], ["N", 0.164, 0.6651, 0.5763], ["N", 0.3292, 0.9974, 0.5764], ["N", 0.1651, 0.166, 0.5757], ["N", 0.328, 0.4978, 0.5756], ["N", 0.4957, 0.8349, 0.5774], ["N", 0.4986, 0.3294, 0.5759], ["N", 0.6597, 0.6663, 0.5758], ["N", 0.8337, 0.002, 0.5757], ["N", 0.662, 0.1614, 0.5762], ["N", 0.8311, 0.5008, 0.5772], ["N", 0.9946, 0.8299, 0.5788], ["N", 0.9962, 0.3311, 0.5757], ["Ga", 0.1666, 0.6668, 0.5355], ["Ga", 0.3331, 0.9996, 0.5357], ["Ga", 0.1666, 0.1666, 0.5352], ["Ga", 0.3323, 0.4999, 0.535], ["Ga", 0.499, 0.834, 0.5359], ["Ga", 0.4994, 0.3322, 0.535], ["Ga", 0.6662, 0.6669, 0.5351], ["Ga", 0.8342, 0.0008, 0.5351], ["Ga", 0.6656, 0.1652, 0.5352], ["Ga", 0.8336, 0.5008, 0.5357], ["Ga", 0.9995, 0.8329, 0.5365], ["Ga", 0.9997, 0.3331, 0.535], ["N", 0.0, 0.5, 0.5218], ["N", 0.1667, 0.8333, 0.5218], ["N", 0.0, 0.0, 0.5218], ["N", 0.1667, 0.3333, 0.5218], ["N", 0.3333, 0.6667, 0.5218], ["N", 0.3333, 0.1667, 0.5218], ["N", 0.5, 0.5, 0.5218], ["N", 0.6667, 0.8333, 0.5218], ["N", 0.5, 0.0, 0.5218], ["N", 0.6667, 0.3333, 0.5218], ["N", 0.8333, 0.6667, 0.5218], ["N", 0.8333, 0.1667, 0.5218], ["Ga", 0.0, 0.5, 0.4807], ["Ga", 0.1667, 0.8333, 0.4807], ["Ga", 0.0, 0.0, 0.4807], ["Ga", 0.1667, 0.3333, 0.4807], ["Ga", 0.3333, 0.6667, 0.4807], ["Ga", 0.3333, 0.1667, 0.4807], ["Ga", 0.5, 0.5, 0.4807], ["Ga", 0.6667, 0.8333, 0.4807], ["Ga", 0.5, 0.0, 0.4807], ["Ga", 0.6667, 0.3333, 0.4807], ["Ga", 0.8333, 0.6667, 0.4807], ["Ga", 0.8333, 0.1667, 0.4807], ["N", 0.1667, 0.6667, 0.4672], ["N", 0.3333, 1.0, 0.4672], ["N", 0.1667, 0.1667, 0.4672], ["N", 0.3333, 0.5, 0.4672], ["N", 0.5, 0.8333, 0.4672], ["N", 0.5, 0.3333, 0.4672], ["N", 0.6667, 0.6667, 0.4672], ["N", 0.8333, 1.0, 0.4672], ["N", 0.6667, 0.1667, 0.4672], ["N", 0.8333, 0.5, 0.4672], ["N", 0.0, 0.8333, 0.4672], ["N", 1.0, 0.3333, 0.4672], ["Ga", 0.1667, 0.6667, 0.4261], ["Ga", 0.3333, 1.0, 0.4261], ["Ga", 0.1667, 0.1667, 0.4261], ["Ga", 0.3333, 0.5, 0.4261], ["Ga", 0.5, 0.8333, 0.4261], ["Ga", 0.5, 0.3333, 0.4261], ["Ga", 0.6667, 0.6667, 0.4261], ["Ga", 0.8333, 1.0, 0.4261], ["Ga", 0.6667, 0.1667, 0.4261], ["Ga", 0.8333, 0.5, 0.4261], ["Ga", 0.0, 0.8333, 0.4261], ["Ga", 1.0, 0.3333, 0.4261], ["N", 0.0, 0.5, 0.4126], ["N", 0.1667, 0.8333, 0.4126], ["N", 0.0, 0.0, 0.4126], ["N", 0.1667, 0.3333, 0.4126], ["N", 0.3333, 0.6667, 0.4126], ["N", 0.3333, 0.1667, 0.4126], ["N", 0.5, 0.5, 0.4126], ["N", 0.6667, 0.8333, 0.4126], ["N", 0.5, 0.0, 0.4126], ["N", 0.6667, 0.3333, 0.4126], ["N", 0.8333, 0.6667, 0.4126], ["N", 0.8333, 0.1667, 0.4126], ["Ga", 0.0, 0.5, 0.3715], ["Ga", 0.1667, 0.8333, 0.3715], ["Ga", 0.0, 0.0, 0.3715], ["Ga", 0.1667, 0.3333, 0.3715], ["Ga", 0.3333, 0.6667, 0.3715], ["Ga", 0.3333, 0.1667, 0.3715], ["Ga", 0.5, 0.5, 0.3715], ["Ga", 0.6667, 0.8333, 0.3715], ["Ga", 0.5, 0.0, 0.3715], ["Ga", 0.6667, 0.3333, 0.3715], ["Ga", 0.8333, 0.6667, 0.3715], ["Ga", 0.8333, 0.1667, 0.3715], ["N", 0.1667, 0.6667, 0.358], ["N", 0.3333, 1.0, 0.358], ["N", 0.1667, 0.1667, 0.358], ["N", 0.3333, 0.5, 0.358], ["N", 0.5, 0.8333, 0.358], ["N", 0.5, 0.3333, 0.358], ["N", 0.6667, 0.6667, 0.358], ["N", 0.8333, 1.0, 0.358], ["N", 0.6667, 0.1667, 0.358], ["N", 0.8333, 0.5, 0.358], ["N", 0.0, 0.8333, 0.358], ["N", 1.0, 0.3333, 0.358], ["H", 0.3333, 1.0, 0.3366], ["H", 0.1667, 0.1667, 0.3366], ["H", 0.3333, 0.5, 0.3366], ["H", 0.5, 0.8333, 0.3366], ["H", 0.6667, 0.6667, 0.3366], ["H", 0.6667, 0.1667, 0.3366], ["H", 0.8333, 0.5, 0.3366], ["H", 0.0, 0.8333, 0.3366], ["H", 1.0, 0.3333, 0.3366], ["Ga", 0.9987, 0.5024, 0.999], ["Ga", 0.1724, 0.8295, 0.9984], ["Ga", 0.0068, 0.001, 0.0021], ["Ga", 0.172, 0.3284, 0.9997], ["Ga", 0.3353, 0.6677, 0.0011], ["Ga", 0.3382, 0.1653, 0.0001], ["Ga", 0.4995, 0.5024, 0.0012], ["Ga", 0.6683, 0.8379, 0.0025], ["Ga", 0.5048, 0.0029, 0.0033], ["Ga", 0.6697, 0.3403, 0.9973], ["Ga", 0.835, 0.6711, 0.002], ["Ga", 0.8432, 0.1728, 0.9958], ["N", 0.1671, 0.664, 0.0136], ["N", 0.3339, 0.9987, 0.0141], ["N", 0.1728, 0.1654, 0.0144], ["N", 0.3322, 0.4988, 0.0139], ["N", 0.5015, 0.8333, 0.0153], ["N", 0.5027, 0.3347, 0.0128], ["N", 0.6665, 0.6689, 0.0143], ["N", 0.8396, 0.0056, 0.0133], ["N", 0.6766, 0.1757, 0.0116], ["N", 0.8329, 0.5021, 0.0134], ["N", 0.0072, 0.8333, 0.0137], ["N", 0.0069, 0.3378, 0.0119], ["Ga", 0.1663, 0.6663, 0.0544], ["Ga", 0.3322, 0.9994, 0.0547], ["Ga", 0.1679, 0.1669, 0.055], ["Ga", 0.3325, 0.4996, 0.0547], ["Ga", 0.4998, 0.8328, 0.0556], ["Ga", 0.5008, 0.3331, 0.0541], ["Ga", 0.6664, 0.6667, 0.0551], ["Ga", 0.8345, 0.0021, 0.0544], ["Ga", 0.6699, 0.1696, 0.0535], ["Ga", 0.833, 0.4995, 0.0543], ["Ga", 0.0018, 0.8333, 0.0547], ["Ga", 0.0009, 0.334, 0.0534], ["N", 0.0, 0.5, 0.0681], ["N", 0.1667, 0.8333, 0.0681], ["N", 0.0, 0.0, 0.0681], ["N", 0.1667, 0.3333, 0.0681], ["N", 0.3333, 0.6667, 0.0681], ["N", 0.3333, 0.1667, 0.0681], ["N", 0.5, 0.5, 0.0681], ["N", 0.6667, 0.8333, 0.0681], ["N", 0.5, 0.0, 0.0681], ["N", 0.6667, 0.3333, 0.0681], ["N", 0.8333, 0.6667, 0.0681], ["N", 0.8333, 0.1667, 0.0681], ["Ga", 0.0, 0.5, 0.1092], ["Ga", 0.1667, 0.8333, 0.1092], ["Ga", 0.0, 0.0, 0.1092], ["Ga", 0.1667, 0.3333, 0.1092], ["Ga", 0.3333, 0.6667, 0.1092], ["Ga", 0.3333, 0.1667, 0.1092], ["Ga", 0.5, 0.5, 0.1092], ["Ga", 0.6667, 0.8333, 0.1092], ["Ga", 0.5, 0.0, 0.1092], ["Ga", 0.6667, 0.3333, 0.1092], ["Ga", 0.8333, 0.6667, 0.1092], ["Ga", 0.8333, 0.1667, 0.1092], ["N", 0.1667, 0.6667, 0.1227], ["N", 0.3333, 1.0, 0.1227], ["N", 0.1667, 0.1667, 0.1227], ["N", 0.3333, 0.5, 0.1227], ["N", 0.5, 0.8333, 0.1227], ["N", 0.5, 0.3333, 0.1227], ["N", 0.6667, 0.6667, 0.1227], ["N", 0.8333, 1.0, 0.1227], ["N", 0.6667, 0.1667, 0.1227], ["N", 0.8333, 0.5, 0.1227], ["N", 0.0, 0.8333, 0.1227], ["N", 1.0, 0.3333, 0.1227], ["Ga", 0.1667, 0.6667, 0.1638], ["Ga", 0.3333, 1.0, 0.1638], ["Ga", 0.1667, 0.1667, 0.1638], ["Ga", 0.3333, 0.5, 0.1638], ["Ga", 0.5, 0.8333, 0.1638], ["Ga", 0.5, 0.3333, 0.1638], ["Ga", 0.6667, 0.6667, 0.1638], ["Ga", 0.8333, 1.0, 0.1638], ["Ga", 0.6667, 0.1667, 0.1638], ["Ga", 0.8333, 0.5, 0.1638], ["Ga", 0.0, 0.8333, 0.1638], ["Ga", 1.0, 0.3333, 0.1638], ["N", 0.0, 0.5, 0.1773], ["N", 0.1667, 0.8333, 0.1773], ["N", 0.0, 0.0, 0.1773], ["N", 0.1667, 0.3333, 0.1773], ["N", 0.3333, 0.6667, 0.1773], ["N", 0.3333, 0.1667, 0.1773], ["N", 0.5, 0.5, 0.1773], ["N", 0.6667, 0.8333, 0.1773], ["N", 0.5, 0.0, 0.1773], ["N", 0.6667, 0.3333, 0.1773], ["N", 0.8333, 0.6667, 0.1773], ["N", 0.8333, 0.1667, 0.1773], ["Ga", 0.0, 0.5, 0.2184], ["Ga", 0.1667, 0.8333, 0.2184], ["Ga", 0.0, 0.0, 0.2184], ["Ga", 0.1667, 0.3333, 0.2184], ["Ga", 0.3333, 0.6667, 0.2184], ["Ga", 0.3333, 0.1667, 0.2184], ["Ga", 0.5, 0.5, 0.2184], ["Ga", 0.6667, 0.8333, 0.2184], ["Ga", 0.5, 0.0, 0.2184], ["Ga", 0.6667, 0.3333, 0.2184], ["Ga", 0.8333, 0.6667, 0.2184], ["Ga", 0.8333, 0.1667, 0.2184], ["N", 0.1667, 0.6667, 0.2319], ["N", 0.3333, 1.0, 0.2319], ["N", 0.1667, 0.1667, 0.2319], ["N", 0.3333, 0.5, 0.2319], ["N", 0.5, 0.8333, 0.2319], ["N", 0.5, 0.3333, 0.2319], ["N", 0.6667, 0.6667, 0.2319], ["N", 0.8333, 1.0, 0.2319], ["N", 0.6667, 0.1667, 0.2319], ["N", 0.8333, 0.5, 0.2319], ["N", 0.0, 0.8333, 0.2319], ["N", 1.0, 0.3333, 0.2319], ["H", 0.3333, 1.0, 0.2533], ["H", 0.1667, 0.1667, 0.2533], ["H", 0.3333, 0.5, 0.2533], ["H", 0.5, 0.8333, 0.2533], ["H", 0.6667, 0.6667, 0.2533], ["H", 0.6667, 0.1667, 0.2533], ["H", 0.8333, 0.5, 0.2533], ["H", 0.0, 0.8333, 0.2533], ["H", 1.0, 0.3333, 0.2533], ["O", 0.0922, 0.2013, 0.8049], ["O", 0.7973, 0.9534, 0.7169], ["Ga", 0.8368, 0.8606, 0.9496], ["O", 0.1118, 0.47, 0.7238], ["Ga", 0.539, 0.4117, 0.9388], ["B", 0.4953, 0.9881, 0.7509], ["O", 0.8937, 0.6885, 0.7702], ["O", 0.2993, 0.1391, 0.6278], ["O", 0.4166, 0.3056, 0.7915], ["O", 0.9765, 0.5296, 0.9611], ["Ga", 0.0094, 0.3426, 0.651], ["Ga", 0.714, 0.0405, 0.8594], ["Ga", 0.1609, 0.5165, 0.7621], ["O", 0.7542, 0.6305, 0.6289], ["O", 0.8254, 0.6974, 0.9636], ["Ga", 0.2654, 0.2459, 0.8165], ["O", 0.8949, 0.3397, 0.6816], ["Ga", 0.1306, 0.6365, 0.9362], ["Ga", 0.6553, 0.2836, 0.859], ["Ga", 0.6445, 0.6817, 0.9043], ["O", 0.5657, 0.627, 0.8689], ["Ga", 0.3529, 0.9795, 0.9433], ["O", 0.4803, 0.2592, 0.871], ["Ga", 0.3505, 0.5261, 0.9384], ["Ga", 0.9103, 0.0678, 0.8129], ["Ga", 0.6374, 0.132, 0.8007], ["O", 0.5379, 0.1563, 0.8286], ["Ga", 0.7334, 0.9727, 0.7527], ["O", 0.8145, 0.4337, 0.725], ["O", 0.3839, 0.5, 0.7223], ["O", 0.7961, 0.452, 0.8488], ["O", 0.2164, 0.0578, 0.8306], ["Ga", 0.3977, 0.8401, 0.8857], ["Ga", 0.8406, 0.5665, 0.9408], ["O", 0.2037, 0.8137, 0.9603], ["O", 0.1972, 0.0602, 0.676], ["O", 0.0377, 0.9032, 0.8752], ["O", 0.6662, 0.322, 0.6278], ["Ga", 0.9571, 0.0017, 0.8901], ["O", 0.6853, 0.5457, 0.9162], ["O", 0.649, 0.4726, 0.6783], ["O", 0.4977, 0.9846, 0.9658], ["O", 0.6908, 0.8633, 0.6267], ["Ga", 0.4034, 0.3903, 0.7531], ["O", 0.6062, 0.7554, 0.8258], ["O", 0.0848, 0.6898, 0.7266], ["Ga", 0.3071, 0.9985, 0.6492], ["Ga", 0.8274, 0.325, 0.7534], ["B", 0.2884, 0.042, 0.7558], ["O", 0.3236, 0.908, 0.682], ["Ga", 0.7547, 0.6825, 0.7499], ["Ga", 0.1307, 0.8293, 0.8963], ["O", 0.9759, 0.1629, 0.6706], ["O", 0.6784, 0.8596, 0.9634], ["Ga", 0.0614, 0.2361, 0.7651], ["Ga", 0.6454, 0.3444, 0.7048], ["O", 0.8803, 0.044, 0.8611], ["Ga", 0.5308, 0.5222, 0.7], ["O", 0.5167, 0.3703, 0.7235], ["Ga", 0.1692, 0.1733, 0.6504], ["O", 0.0537, 0.6579, 0.6748], ["O", 0.1791, 0.4939, 0.6699], ["O", 0.7076, 0.8023, 0.7693], ["O", 0.1875, 0.9327, 0.7696], ["B", 0.5711, 0.7356, 0.8526], ["O", 0.7225, 0.5672, 0.817], ["O", 0.553, 0.8444, 0.8661], ["O", 0.583, 0.9966, 0.7731], ["O", 0.0112, 0.9898, 0.9627], ["O", 0.7713, 0.16, 0.7334], ["Ga", 0.673, 0.7195, 0.649], ["O", 0.9989, 0.0308, 0.6286], ["O", 0.8916, 0.0749, 0.7734], ["O", 0.5964, 0.5296, 0.7665], ["O", 0.5697, 0.1838, 0.6831], ["O", 0.2431, 0.3995, 0.7678], ["O", 0.2242, 0.7215, 0.9018], ["O", 0.6849, 0.162, 0.8784], ["O", 0.8798, 0.1953, 0.958], ["O", 0.6742, 0.3912, 0.9585], ["Ga", 0.8401, 0.0162, 0.6476], ["O", 0.8011, 0.8539, 0.6735], ["O", 0.9913, 0.6714, 0.9172], ["Ga", 0.5132, 0.8399, 0.9455], ["O", 0.1963, 0.8239, 0.6292], ["O", 0.0177, 0.49, 0.6277], ["O", 0.0639, 0.1471, 0.915], ["O", 0.4701, 0.9363, 0.9179], ["O", 0.0828, 0.213, 0.723], ["O", 0.8231, 0.1751, 0.6285], ["O", 0.6856, 0.0412, 0.6744], ["B", 0.7751, 0.8388, 0.702], ["Ga", 0.7364, 0.7416, 0.8041], ["Ga", 0.5112, 0.996, 0.6935], ["O", 0.4969, 0.6912, 0.92], ["O", 0.3958, 0.3943, 0.9134], ["Ga", 0.6606, 0.1677, 0.6484], ["O", 0.3432, 0.1463, 0.9606], ["O", 0.3073, 0.3603, 0.8467], ["O", 0.4678, 0.4586, 0.6258], ["Ga", 0.334, 0.4933, 0.6491], ["O", 0.4747, 0.4976, 0.9627], ["O", 0.5099, 0.9233, 0.7279], ["Ga", 0.0787, 0.7427, 0.7632], ["O", 0.2235, 0.9942, 0.9188], ["O", 0.287, 0.3377, 0.6745], ["O", 0.3549, 0.6751, 0.9623], ["O", 0.9582, 0.6905, 0.8367], ["Ga", 0.041, 0.8837, 0.836], ["O", 0.7542, 0.0909, 0.8213], ["O", 0.187, 0.2873, 0.9616], ["Ga", 0.1657, 0.647, 0.6467], ["Ga", 0.0428, 0.2807, 0.9393], ["Ga", 0.1763, 0.1126, 0.9412], ["Ga", 0.4172, 0.3879, 0.8752], ["Ga", 0.1399, 0.0822, 0.7131], ["O", 0.0306, 0.8942, 0.7148], ["O", 0.2684, 0.1458, 0.7437], ["O", 0.3069, 0.9167, 0.8664], ["Ga", 0.619, 0.4471, 0.6413], ["O", 0.5105, 0.6203, 0.669], ["O", 0.1603, 0.4712, 0.93], ["O", 0.8084, 0.8543, 0.9114], ["O", 0.9841, 0.3571, 0.7719], ["O", 0.1576, 0.3244, 0.628], ["Ga", 0.6129, 0.413, 0.7916], ["O", 0.4904, 0.0329, 0.6309], ["O", 0.7096, 0.7028, 0.7133], ["Ga", 0.3723, 0.0851, 0.85], ["O", 0.9021, 0.8958, 0.8171], ["O", 0.6968, 0.3036, 0.7822], ["O", 0.4219, 0.0562, 0.7519], ["B", 0.8315, 0.5729, 0.8347], ["Ga", 0.1253, 0.8172, 0.6982], ["Ga", 0.854, 0.1595, 0.6996], ["O", 0.174, 0.6638, 0.7795], ["Ga", 0.9955, 0.5188, 0.7041], ["Ga", 0.2091, 0.3986, 0.7044], ["O", 0.322, 0.643, 0.6286]]}, "definitions": "The barrier for holes is the channel's valence edge less the insulator's, and that for electrons is the insulator's conduction edge less the channel's. By our own rule, the glass's valence edge passes over one filled level for every 20 anions, which in oxides usually puts it 0.2 to 0.7 eV under the highest, and with nitrogen can put it further. Its conduction edge passes over up to as many empty levels that are spread over fewer than ten atoms.", "run_times": ["r²SCAN and HSE06 on the channel's crystal (4 atoms): 11 s on 16 vCPUs (Intel Xeon).", "melt, quench and vibrations of the glass with PET-MAD, 6 runs (125 atoms): 2,130 to 3,550 s each on 4 vCPUs (AMD EPYC).", "r²SCAN relaxation of the glass in the DFT code, 6 runs (125 atoms): 171 to 814 s each on 16 vCPUs (AMD EPYC, Intel Xeon).", "levels of the glass in the DFT code, once with HSE06 and twice with dielectric-dependent PBE0, 6 runs (125 atoms): 427 to 790 s each on 16 vCPUs (AMD EPYC, Intel Xeon).", "melt and quench of the insulator on the channel with PET-MAD, 10 runs (307 atoms): 1,586 to 2,294 s each on 16 vCPUs (AMD EPYC).", "r²SCAN relaxation of the stack in the DFT code, 10 runs (397 atoms): 339 to 1,345 s each on 16 vCPUs (Intel Xeon)."]}